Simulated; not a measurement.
{"formula": "TlAg2NiF8", "space_group": "P2/m", "property": "orbital make-up of the electronic states", "method": {"name": "r²SCAN+U (U = 2.4 eV on Ni), with Löwdin's projections of the states", "program": "our DFT code", "known_error": "In our tests on eleven compounds of Cr to Ni, VASP's U, which acts on other orbitals than our DFT code's, gave the d states 1 to 9 points more of the valence edge, in one made the lowest empty state another band's, and moved the d states' centre up by up to 0.4 eV and the anion's p down by up to 0.6 in the five where those were compared, while another choice of orbitals often changes a share by 10 to 60% of itself."}, "notes": ["Our DFT code projects the states on free atoms' orbitals, made orthogonal by Löwdin's method, and our own script averages over energy, so counts and shares are approximate.", "A shell's centre is the mean energy of the middle 80% of its filled states, over all its element's atoms, and its marks are the means around their 10% and 90% points. Its count includes its share of the bonds, so a formally empty shell has one too.", "What a shell has below the lowest energy that is counted, as in the 2s bands of N, O and F, is left out, so its count can be short.", "Energies are from the valence-band top, and states are counted down to −12 eV, or −17 for Tl 6s. A shell may have gaps between its marks, so its centre is a mean and needn't be a level. Weight in a distant band can pull a mark far out, and the centre too.", "The U lowers the filled states of the shell that it acts on and raises the empty ones, so these figures depend on its size.", "The shares of the highest filled and the lowest empty state are means over any states that are degenerate with them. Those within 0.3 eV can differ, since a flatter band nearby can outweigh that state.", "The rest of the states lies in shells that aren't named, such as most elements' outer s, or in no orbital, as between the atoms. Most metals' empty p shells aren't projected on, so their neighbours' counts and shares take in part of that weight.", "These states are calculated without spin–orbit coupling, which would split Tl 6p.", "The remaining notes are on the crystal's structure and ground state.", "r²SCAN+U can choose the wrong magnetic order, or give one to a crystal that really has none."], "caution": "The crystal's structure or ground state is in some doubt; see the notes after the results.", "structure": {"cell": {"a": 5.167, "b": 6.637, "c": 5.178, "beta": 93.76}, "sites": [["Tl", "1a", 0, 0, 0], ["Ag", "2l", 0.5, 0.268, 0.5], ["Ni", "1b", 0, 0.5, 0], ["F", "2m", 0.3359, 0, 0.2839], ["F", "2n", 0.3041, 0.5, 0.2486], ["F", "4o", 0.1496, 0.2645, 0.8057]], "relaxed_in": "r²SCAN+U (U = 2.4 eV on Ni)", "starting_structure": "a calculated one from the Alexandria database"}, "values": {"filled_shells": {"Tl 6s": {"electrons_per_atom": 0.7, "centre_eV": -6.89, "lower_mark_eV": -7.2, "upper_mark_eV": -3.4}, "Tl 6p": {"electrons_per_atom": 0.5, "centre_eV": -4.95, "lower_mark_eV": -5.9, "upper_mark_eV": -2.6}, "Ag 4d": {"electrons_per_atom": 9.6, "centre_eV": -1.97, "lower_mark_eV": -4.6, "upper_mark_eV": -0.7}, "Ni 3d": {"electrons_per_atom": 8.1, "centre_eV": -2.86, "lower_mark_eV": -5.8, "upper_mark_eV": -1.4}, "F 2p": {"electrons_per_atom": 5.7, "centre_eV": -4.15, "lower_mark_eV": -5.9, "upper_mark_eV": -2.1}}, "shares_within_0.3_eV_of_the_valence_band_top_percent": {"Ag 4d": 66, "F 2p": 28, "Ni 3d": 3, "Tl 6s": 1, "the rest": 2}, "shares_within_0.3_eV_of_the_conduction_band_bottom_percent": {"Ag 4d": 65, "F 2p": 32, "Ni 3d": 2, "the rest": 1}, "shares_of_the_highest_filled_state_percent": {"Ag 4d": 56, "F 2p": 33, "Ni 3d": 7, "Tl 6s": 1, "the rest": 3}, "shares_of_the_lowest_empty_state_percent": {"Ag 4d": 69, "F 2p": 29, "the rest": 2}}, "ground_state": {"method": "r²SCAN+U", "program": "our DFT code", "energy_above_hull_meV_per_atom": 43, "magnetic_order": "antiferromagnetic", "kind_of_order_is_decided_in_this_method": false}, "notes_on_the_results": {"notes": ["The remaining notes are on the crystal's structure and ground state.", "The magnetic order is undecided, since the lowest states are too close to rank with confidence.", "The electrons with a U may settle in several states, and this is the lowest that a search found in this cell.", "The crystal has moments on Ag, which has no U, and in our tests on such compounds so narrow a gap in r²SCAN+U was typically a seventh of HSE06's."]}, "run_times": {"this_property": ["Our DFT code, r²SCAN+U single point with density of states (24 atoms, 80 k-points, 576-point k-mesh for the density of states, spin-polarised): 1.8 min on 16 vCPUs (Intel Xeon)."]}}